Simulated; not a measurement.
{"formula": "CrTiWO6", "space_group": "P4_2nm", "property": "surface energy and band edges", "of": {"face": "(1 1 0)", "termination": "O (out of 3 O), with 2 O (out of 3 O) at 0.66 Å and Cr2Ti2W2O6 at 1.93 Å beneath it as cut"}, "method": {"name": "r²SCAN+U (U = 1 eV on Cr, 1.4 eV on Ti and 3 eV on W) on a slab, with HSE06 for the band edges that are marked so", "program": "dft", "known_error": "Magnets with a gap are untested, and on ten faces of other crystals ionisation energies were on average 0.8 eV too low in r²SCAN and 0.4 eV off in HSE06, and up to 1.7 and 1.1 too low. No slab in those tests had a U."}, "notes": ["The slab was started in the crystal's magnetic order, and no other was tried at the face.", "The band edges are the crystal's own, and leave out the face's states in the gap.", "The moments are sizes, for each element's outermost atoms, however deep those lie. Each is within a sphere whose radius is about 0.4 of its atom's shortest bond, so a change in that bond at the face changes the value by that alone.", "The cut isn't flat, but goes round some atoms.", "The cut breaks 6.8 Cr–O (1.97 to 2.00 Å) and 6.8 Ti–O (1.97 to 2.04 Å) bonds per nm², for the two new faces together.", "The slab is bare and stoichiometric. A learned potential (PET-OMat) chose its cut and starting positions, from which r²SCAN+U relaxed it, with its middle held. A reconstruction may have been missed.", "The values leave out spin–orbit coupling.", "The remaining notes are on the crystal's structure and ground state.", "The gap in r²SCAN+U may be too narrow, but a U on Mo or W can also open a gap in a crystal that is really a metal.", "The magnetic orders were compared without spin–orbit coupling, which is strong on W, and can change which is lowest.", "r²SCAN+U can choose the wrong magnetic order, or give one to a crystal that really has none."], "caution": "Some of these results are doubtful; see the notes after them.", "structure": {"cell": {"a": 4.573, "c": 9.117}, "sites": [["Cr", "2a", 0, 0, 0], ["Ti", "2a", 0, 0, 0.3384], ["W", "2a", 0, 0, 0.6665], ["O", "4c", 0.196, 0.196, 0.4956], ["O", "4c", 0.1961, 0.1961, 0.833], ["O", "4c", 0.2016, 0.2016, 0.167]], "relaxed_in": "r²SCAN+U (U = 1 eV on Cr, 1.4 eV on Ti and 3 eV on W)", "starting_structure": "a calculated one from the Alexandria database", "slab": {"atoms": 108, "thickness_A": 19.4, "surface_cell": {"a": 6.47, "b": 9.12, "gamma": 90.0}}}, "values": {"surface_energy_J_per_m2": 1.07, "ionisation_energy_eV": 6.44, "electron_affinity_eV": 5.24, "ionisation_energy_hse06_eV": 6.18, "electron_affinity_hse06_eV": 5.1, "gap_at_face_eV": 0.7, "filled_surface_states_above_valence_top_eV": 0.5, "tensile_surface_stress_averaged_over_directions_N_per_m": 1.3, "outer_atoms_move_out_from_slab_middle_A": {"O": 0.17}, "moment_within_spheres_of_topmost_atoms_μB": {"Cr": {"least": 2.4, "greatest": 2.95}, "W": {"least": 0.02, "greatest": 0.32}}, "their_moment_within_spheres_in_the_crystal_μB": {"Cr": 2.45, "W": 0.47}}, "ground_state": {"method": "r²SCAN+U", "program": "dft", "energy_above_hull_meV_per_atom": 6, "magnetic_order": "ferromagnetic"}, "notes_on_the_results": {"notes": ["Those differ slightly, which adds to the error of any difference between the runs, and can by itself fail a check.", "In HSE06 the crystal and the slab may have their open shells in different states, so its band edges are less sure.", "In the slab's middle, the orbitals that have a U started from the crystal's own filling. Near its faces they went on from a thinner slab's, which had started from that too. The free atoms were slightly shaken. Some or all of the outer Cr and W ions ended in another filling than the crystal's. The outer ions' other fillings weren't searched, and one may lie lower.", "Another cut of this face gives 1.07 J/m²."]}, "run_times": {"this_property": ["The learned potential PET-OMat, first guess at the structure, which DFT may not use (18 atoms): 8 s on 4 vCPUs (Intel Xeon).", "The learned potential PET-OMat, screening and relaxations of candidate slabs, 4 runs: from 54 s (at most 96 atoms, 1 face) to 4.7 min (at most 96 atoms, 10 faces) on 16 vCPUs, summing to 9.8 min.", "r²SCAN+U relaxation in a fixed cell, 15 runs (spin-polarised): from 40 s (18 atoms, 90 k-points, 5 steps) to 35 min (90 atoms, 32 k-points, cell with vacuum, 11 steps) on 16 vCPUs, summing to 1.8 h.", "r²SCAN+U single point, 5 runs (18 atoms, spin-polarised): from 32 s (96 k-points) to 2.2 min (220 k-points) on 4 vCPUs (Intel Xeon), summing to 5.7 min.", "r²SCAN+U single point, 13 runs (spin-polarised): from 30 s (72 atoms, 6 k-points, cell with vacuum) to 24 min (90 atoms, 72 k-points, cell with vacuum) on 16 vCPUs, summing to 70 min.", "r²SCAN+U single point with band energies, 3 runs (spin-polarised, cell with vacuum): from 14 min (108 atoms, 20 k-points, bands at 17 k-points) to 19 min (90 atoms, 28 k-points, bands at 22 k-points) on 16 vCPUs (Intel Xeon), summing to 50 min.", "r²SCAN+U single point with band energies (18 atoms, 75 k-points, bands at 1 k-point, spin-polarised): 25 s on 4 vCPUs (Intel Xeon).", "HSE06 single point with band energies, 2 runs (18 atoms, 75 k-points, bands at 3 k-points, spin-polarised): 71 to 95 s each on 16 vCPUs (Intel Xeon).", "PBEsol+U single point, 2 runs (18 atoms, 18 k-points, spin-polarised): 11 s each on 4 vCPUs (AMD EPYC).", "PBEsol+U search for the lowest filling of the orbitals (18 atoms, 18 k-points, spin-polarised, light settings): 44 s on 4 vCPUs (AMD EPYC).", "HSE06 single point, unfinished, 2 runs (spin-polarised, cell with vacuum): 10 h (72 atoms, 6 k-points) and 10 h (54 atoms, 10 k-points) on 16 vCPUs (Intel Xeon).", "HSE06 single point (72 atoms, 6 k-points, spin-polarised, cell with vacuum): 1.7 h on 32 vCPUs (Intel Xeon).", "HSE06 single point (54 atoms, 8 k-points, spin-polarised, cell with vacuum): 60 min on 16 vCPUs (Intel Xeon).", "r²SCAN+U single point (90 atoms, 10 k-points, spin-polarised, cell with vacuum): 17 min on 16 vCPUs (Intel Xeon).", "r²SCAN+U single point (90 atoms, 72 k-points, spin-polarised, cell with vacuum): 2.3 h on 32 vCPUs (Intel Xeon).", "Together these used 533 vCPU-hours.", "These runs were for 4 cuts of its faces together."]}}